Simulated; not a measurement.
{"formula": "SnCl2", "space_group": "Pnma", "property": "relaxed structure and ground state", "method": {"name": "r²SCAN", "program": "VASP 6.6.1", "in_general": "The crystal is relaxed with density functional theory in VASP, a plane-wave PAW code, using r²SCAN, a meta-GGA functional, with spin. DFT starts from a learned potential's guess (PET-MAD or PET-OMat) where that lies near the starting structure, and from the starting structure too where the guess goes far. A few collinear magnetic orders are tried wherever a moment survives, and the relaxation keeps the starting symmetry unless such an order lowers it. All this is at 0 K, for perfectly ordered crystals, without zero-point energy, spin–orbit coupling, a Hubbard U or long-range dispersion forces. VASP gives the energies, forces and stresses, and our own optimiser moves the atoms and the cell, with the stress corrected for the finite cutoff."}, "values": {"volume_Å3_per_atom": 27.8, "density_g_per_cm3": 3.77, "formation_energy_eV_per_atom": -1.143, "cohesive_energy_eV_per_atom": 3.07, "band_gap_eV": 3.43, "least_direct_gap_eV": 3.59, "magnetic_order": "none"}, "structure": {"cell": {"a": 8.043, "b": 4.296, "c": 9.655}, "sites": [["Sn", "4c", 0.2277, 0.25, 0.0611], ["Cl", "4c", 0.0201, 0.25, 0.8535], ["Cl", "4c", 0.145, 0.25, 0.4195]], "relaxed_in": "r²SCAN", "starting_structure": "a measured one from the Crystallography Open Database", "before_relaxation": {"space_group": "Pnma", "cell": {"a": 7.793, "b": 4.43, "c": 9.207}, "sites": [["Sn", "4c", 0.231, 0.25, 0.074], ["Cl", "4c", 0.022, 0.25, 0.845], ["Cl", "4c", 0.144, 0.25, 0.425]]}}, "measured": ["Measured at an unlisted temperature: a = 7.793 Å, b = 4.430 Å and c = 9.207 Å (Acta Crystallographica 14, 1002, 1961; COD 2310517). The relaxed volume is 5.0% larger. In the measured cell, the relaxed fractional coordinates put every atom within 0.13 Å of its measured place."], "notes_on_the_results": {"notes": ["Relaxed SnCl₂: space group Pnma, 12 atoms in the primitive cell, 27.80 Å³ per atom, 3.77 g/cm³", "Neighbours: Sn has 5 Cl (1 at 2.61, 2 at 2.74 and 2 at 3.04 Å) [1 more Cl at 3.36 Å]. Cl1 has 3 Sn (1 at 2.61 and 2 at 3.04 Å). Cl2 has 2 Sn at 2.74 Å (103° apart).", "The strongest bonds, judged by their lengths, form chains, and the shortest contact between those is Sn–Cl at 3.04 Å.", "Formation energy: −1.143 eV per atom, from grey Sn (space group Fd-3m) and Cl₂ molecules.", "Cohesive energy: 3.07 eV per atom, from free atoms. The elements' own are Sn 3.22, Cl 1.28. These all leave out spin–orbit coupling, which usually lowers a free atom's energy more than a bound one's, and so would probably lower the crystal's cohesive energy by up to about 0.13 eV per atom.", "Magnetism: no moments survive from a start with parallel spins.", "Band gap (r²SCAN): 3.43 eV, indirect, from a point near k = (0, 0.29, 0) to the zone-boundary point k = (0.5, 0, 0.5). The least direct gap is 3.59 eV, at a point near k = (0.41, 0, 0.21). Here k is in the reciprocal axes of the conventional cell."]}, "run_times": {"this_calculation": ["VASP, r²SCAN single point (12 atoms, 16 k-points, spin-polarised, light settings): 2.9 min on 4 vCPUs (Intel Xeon).", "The learned potential PET-OMat, finite-difference Hessian to precondition DFT's relaxation, 2 runs (12 atoms): 8 to 11 s each on 4 vCPUs (AMD EPYC).", "VASP, r²SCAN relaxation (12 atoms, 16 k-points, 4 steps): 8.2 min on 4 vCPUs (Intel Xeon).", "VASP, r²SCAN relaxation (12 atoms, 60 k-points, 3 steps): 4.0 min on 16 vCPUs (AMD EPYC).", "VASP, r²SCAN single point with band energies (12 atoms, 36 k-points, bands at 119 k-points): 5.9 min on 16 vCPUs (Intel Xeon).", "Together these used 3.4 vCPU-hours."]}}